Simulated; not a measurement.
{"formula": "CaRuRhSi2", "space_group": "I-4m2", "property": "relaxed structure and formation energy", "method": {"name": "r²SCAN", "program": "dft", "known_error": "On alloys and other crystals with few anions or none in our tests, it missed measured formation enthalpies by 0.05 eV per atom and volumes by 1.5% on average. Its competing phases and elements may have used any of our builds. Put on one zero, their energies agreed within 0.13 meV per atom in nine of ten, but about one magnetic run in fifty ended in another state."}, "notes": ["A learned potential took the relaxation's first steps, and DFT finished it. No distortion of lower symmetry was looked for, except any that an order of spins or orbitals brings, so the crystal may be unstable against one.", "The hull is built from a list of measured and predicted phases of these elements, in the same method. Most of those were relaxed by a learned potential and then loosely by DFT, which in a few left the potential's cell as it was.", "In our tests the cohesive energies of 22 transition metals missed by 0.4 eV per atom on average, and a compound carries its elements' errors in proportion.", "The states at the Fermi level are averaged over about 0.1 eV.", "The formation energy is relative to fcc Ca, hcp Ru, fcc Rh and diamond Si.", "Our list of phases has no other structure of this formula, so none was compared."], "values": {"formation_energy_eV_per_atom": -0.933, "energy_above_hull_meV_per_atom": 0, "cohesive_energy_eV_per_atom": 5.56, "band_gap_eV": 0.0, "states_at_fermi_level_per_eV_per_atom": 0.47, "unenhanced_sommerfeld_coefficient_mJ_per_K2_per_mol_of_atoms": 1.1, "density_g_per_cm3": 5.96, "volume_Å3_per_atom": 16.73, "magnetic_order": "none", "dimensions_of_bonding": 3, "is_polar": false, "nearest_neighbours_Å": {"Rh–Si": 2.37, "Ru–Si": 2.37, "Ca–Si": 3.2}, "neighbours": {"Ca": "8 Si at 3.20 Å, 4 Ru at 3.20 Å and 4 Rh at 3.20 Å [2 more Si at 3.59 Å]", "Ru": "4 Si at 2.37 Å, 4 Rh at 2.93 Å and 4 Ca at 3.20 Å", "Rh": "4 Si at 2.37 Å, 4 Ru at 2.93 Å and 4 Ca at 3.20 Å", "Si": "2 Ru at 2.37 Å, 2 Rh at 2.37 Å, 1 Si at 2.58 Å and 4 Ca at 3.20 Å [1 more Ca at 3.59 Å]"}, "lowest_mixture_of_other_formulas": [{"formula": "Ca2RuRh3Si4", "space_group": "P-4m2", "share_of_atoms": 0.5, "formation_energy_eV_per_atom": -0.988, "structure_is_by_analogy": true}, {"formula": "Ca2Ru3RhSi4", "space_group": "P-4m2", "share_of_atoms": 0.5, "formation_energy_eV_per_atom": -0.856, "structure_is_by_analogy": true}], "energy_above_that_mixture_meV_per_atom": -11}, "structure": {"cell": {"a": 4.138, "c": 9.771}, "sites": [["Ca", "2a", 0, 0, 0], ["Ru", "2c", 0, 0.5, 0.25], ["Rh", "2d", 0, 0.5, 0.75], ["Si", "4e", 0, 0, 0.3678]], "relaxed_in": "r²SCAN", "before_relaxation": {"source": "a calculated one from the Open Quantum Materials Database", "space_group": "I-4m2", "cell": {"a": 4.162, "c": 9.813}, "sites": [["Ca", "2a", 0, 0, 0], ["Ru", "2c", 0, 0.5, 0.25], ["Rh", "2d", 0, 0.5, 0.75], ["Si", "4e", 0, 0, 0.3691]]}}, "notes_on_the_results": {"notes": ["The relaxed crystal is itself among the listed phases, one from OQMD.", "No lower state came from starting with parallel or opposed spins."]}, "run_times": {"relaxation_and_ground_state": ["The learned potential PET-MAD, first guess at the structure, which DFT may not use (5 atoms): 11 s on 4 vCPUs (Intel Xeon).", "r²SCAN single point, 11 runs: from 5 s (5 atoms, 400 k-points, light settings) to 28 s (10 atoms, 216 k-points, spin-polarised, light settings) on 4 vCPUs (AMD EPYC), summing to 1.9 min.", "r²SCAN single point (10 atoms, 256 k-points, spin-polarised, light settings): 10 s on 16 vCPUs (AMD EPYC).", "r²SCAN relaxation (5 atoms, 512 k-points, 6 steps): 16 s on 4 vCPUs (AMD EPYC).", "r²SCAN single point with band energies (5 atoms, 512 k-points, bands at 284 k-points): 21 s on 4 vCPUs (AMD EPYC).", "Together these used 14 vCPU-minutes."]}}